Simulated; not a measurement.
{"formula": "Ru4Si3", "space_group": "Pnma", "property": "surface energy and work function", "of": {"face": "(0 0 1)", "termination": "RuSi, with RuSi at 1.26 Å and Ru at 2.27 Å beneath it as cut"}, "method": {"name": "r²SCAN on a slab", "program": "dft", "known_error": "In our r²SCAN tests, work functions were 0.2 eV too low on average and up to 0.7 (37 faces of 16 crystals), and five elements' mean surface energies within 21% of measurement; compounds' are untested."}, "notes": ["The surface stress is rough: in our test on one face of a metal, it went from 0.8 to 1.9 N/m with the mesh and the thickness.", "The cut breaks 38.6 Ru–Si (2.44 to 2.51 Å) and 19.3 Ru–Ru (2.87 to 2.91 Å) bonds per nm², for the two new faces together.", "The slab is bare and stoichiometric. A learned potential (PET-OMat) chose its cut and starting positions, from which r²SCAN relaxed it. A reconstruction may have been missed, and no other thickness was tried."], "structure": {"cell": {"a": 5.177, "b": 4.008, "c": 17.13}, "sites": [["Ru", "4c", 0.0094, 0.25, 0.1067], ["Ru", "4c", 0.1733, 0.25, 0.5294], ["Ru", "4c", 0.3414, 0.25, 0.8361], ["Ru", "4c", 0.346, 0.25, 0.2358], ["Si", "4c", 0.0043, 0.25, 0.3965], ["Si", "4c", 0.1506, 0.25, 0.9664], ["Si", "4c", 0.377, 0.25, 0.69]], "relaxed_in": "r²SCAN", "starting_structure": "a calculated one from the Materials Project", "slab": {"atoms": 28, "thickness_A": 17.1, "surface_cell": {"a": 4.01, "b": 5.18, "gamma": 90.0}}}, "values": {"surface_energy_J_per_m2": 2.33, "work_function_eV": 4.66, "tensile_surface_stress_averaged_over_directions_N_per_m": 2.5, "outer_atoms_move_out_from_slab_middle_A": {"Si": -0.14, "Ru": -0.31}}, "ground_state": {"method": "r²SCAN", "program": "dft", "energy_above_hull_meV_per_atom": 11, "magnetic_order": "none"}, "run_times": {"this_property": ["The learned potential PET-OMat, first guess at the structure, which DFT may not use (28 atoms): 10 s on 4 vCPUs (AMD EPYC).", "The learned potential PET-OMat, screening and relaxations of candidate slabs, 4 runs: from 80 s (at most 112 atoms, 1 face) to 4.2 min (at most 112 atoms, 12 faces) on 16 vCPUs (AMD EPYC), summing to 8.4 min.", "r²SCAN relaxation in a fixed cell, 4 runs (cell with vacuum): from 25 s (28 atoms, 63 k-points, 6 steps) to 4.9 min (140 atoms, 14 k-points, 7 steps) on 16 vCPUs (AMD EPYC), summing to 11 min.", "r²SCAN single point, 7 runs: from 37 s (28 atoms, 154 k-points, cell with vacuum) to 3.5 min (140 atoms, 22 k-points, cell with vacuum) on 16 vCPUs (AMD EPYC), summing to 10 min.", "Together these used 8.0 vCPU-hours.", "These runs were for 4 cuts of its faces together."]}}